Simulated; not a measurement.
{"what": "The least recoil energy that knocks C off a surface, as in sputtering and in the ion step of plasma atomic layer etching", "surface": "bare diamond(100), with symmetric dimers (2×1)", "kick": "It's given to the C atom, along the outward normal.", "series": "Other records change the material, its ending, the modifier, its coverage, the kicked atoms or the angle.", "method": "Born–Oppenheimer molecular dynamics in plane-wave PAW DFT, with r²SCAN in VASP, a cutoff of 400 eV and no dipole correction. It has a shifted 2×2 mesh, Gaussian smearing of 0.08 eV, whose free energy it follows, and the PAW files C and H.", "search": "The kicked atoms are given one common velocity, and the rest start still, at 0 K. Velocity Verlet moves them on VASP's forces, with no thermostat and a time step that keeps each move under about 0.1 Å. As bonds stretch, the electrons are solved again from spin-polarised starts, and a lower state is taken. A trial near the threshold then goes back to about where that state became the lower. The energy that it still gains is added to the outward motion of the kicked atoms and their ligands. A trial ends once the leading atom has turned back, or has come clear, with whatever it carries, by 2.5 Å more than the covalent radii's sum and at least 4 Å, or by 0.8 Å less once it's over the whole slab and pulled by under 0.2 eV/Å. One that does neither in 1.6 ps or 700 steps, or that nears the slab's next image, counts as not leaving. One that is clear counts as leaving if it has energy to spare. That is its kinetic energy along the normal, less the binding that remains and the numerical drift of the total energy, of which a hot molecule, or one with atoms that weren't kicked, is charged only its rise's share. The binding comes from the slab and the fragment calculated apart, each neutral and as it stands. Kicks are tried until one that takes it off and one that doesn't lie within 6%. That assumes that a stronger kick never does less, which can fail where the atom runs into others or can take them with it. Where that seemed likely, a weaker kick was tried too.", "limits": "This is one site and one direction, and counts only the first flight. What leaves is taken to be neutral, and the electrons stay in their lowest state that was found. Their total spin is free to change, which a real flight may be too quick for, and would then cost more. There are no vibrations, which would spread the threshold, and no spin–orbit coupling, which would lower it for a heavy open-shell atom. It isn't the ion energy at which sputtering begins, since an ion passes on only part of its energy, and that has to be turned outwards.", "check_against_measurements": "Three thresholds in r²SCAN were checked against electron-beam damage. A threshold's largest part is the energy to free an atom, which was checked by 24 elements' cohesive energies, without zero-point or spin–orbit terms. In r²SCAN those are a mean of 0.36 eV (6%) off, and the differences between elements 0.51 eV (25%), of which 94% have the right sign. The three thresholds meet the marks that were set beforehand, but those differences miss theirs, of 20%, so a comparison between elemental solids is rough. Graphite's own cohesive energy is 7.58 eV, 2.0% over its sublimation enthalpy at 298 K (CODATA, 1989).", "slab": "C₁₂₈H₁₆, over 101 Å². The slab was cut from the bulk crystal, with 8 atomic layers and a back of H-ended dimers. The lowest 3 layers and their H are held. In r²SCAN+rVV10 this slab is slightly lower with weak magnetic moments, which may be an artefact of the functional. Its lattice is r²SCAN+rVV10's, from our DFT code. Its free atoms were relaxed in r²SCAN in VASP, to a largest force of 0.02 eV/Å.", "threshold_in_r²SCAN": {"eV": 12.7, "between_eV": [12.33, 13.01], "found": "as the middle of those two kicks, to within 2.7%", "the_C_leaves_just_above_it_as": "C", "ratio_to_the_frozen_removal_energy": 1.15}, "the_kicked_atoms": {"about": "In r²SCAN, before the kick. Bonds are judged by distance, up to 1.25 times the covalent radii's sum, but none is counted between a compound's cations, and only one for an H on a non-metal.", "kicked_mass_Da": 12.0, "depth_of_the_C_under_the_highest_atom_Å": 0.0, "bonds_to_the_rest_Å": {"C–C": [1.38, 1.51, 1.51]}, "the_slab's_gap_on_these_k_points_eV": 1.61}, "trials_in_r²SCAN": [{"kick_eV": 12.33, "outcome": "the C turned back", "after_fs": 56, "steps_calculated": 54, "highest_rise_Å": 2.71, "gained_by_changes_of_spin_state_eV": 0.12, "drift_of_the_total_energy_%_of_the_kick": 0.2}, {"kick_eV": 13.01, "outcome": "C leaves", "after_fs": 72, "steps_calculated": 64, "highest_rise_Å": 3.75, "binding_that_remains_eV": 0.12, "spare_eV": 0.01, "gained_by_changes_of_spin_state_eV": 0.14, "drift_of_the_total_energy_%_of_the_kick": -0.1}, {"kick_eV": 15.77, "outcome": "C leaves", "after_fs": 38, "steps_calculated": 45, "highest_rise_Å": 3.77, "kinetic_energy_along_the_normal_eV": 3.75, "binding_that_remains_eV": 0.12, "spare_eV": 3.6, "gained_by_changes_of_spin_state_eV": 0.13, "drift_of_the_total_energy_%_of_the_kick": 0.2}], "least_energy_of_a_particle_that_could_give_the_kick": {"about": "By the kinematics of one elastic head-on collision, from the r²SCAN threshold. They hold only for one direct hit from behind the atom, as by an electron that has crossed a thin foil, and aren't thresholds for a plasma's ions.", "an_ion_eV": {"He": 16.9, "Ne": 13.5, "Ar": 17.8, "Kr": 28.9, "Xe": 41.2}, "an_electron_keV": 65.2}, "tests_of_the_method": {"The frozen removal energy in r²SCAN on a Γ-centred 3×3 mesh": {"eV": 11.05, "difference_eV": 0.0, "difference_%": 0.0}}, "structure": {"about": "In Å, with atoms counted from 0.", "cell": [[10.062, 0.0, 0.0], [0.0, 10.062, 0.0], [0.0, 0.0, 21.0]], "symbols": ["C", "C", "C", "C", "C", "C", "C", "C", "C", "C", "C", "C", "C", "C", "C", "C", "C", "C", "C", "C", "C", "C", "C", "C", "C", "C", "C", "C", "C", "C", "C", "C", "C", "C", "C", "C", "C", "C", "C", "C", "C", "C", "C", "C", "C", "C", "C", "C", "C", "C", "C", "C", "C", "C", "C", "C", "C", "C", "C", "C", "C", "C", "C", "C", "C", "C", "C", "C", "C", "C", "C", "C", "C", "C", "C", "C", "C", "C", "C", "C", "C", "C", "C", "C", "C", "C", "C", "C", "C", "C", "C", "C", "C", "C", "C", "C", "C", "C", "C", "C", "C", "C", "C", "C", "C", "C", "C", "C", "C", "C", "C", "C", "C", "C", "C", "C", "C", "C", "C", "C", "C", "C", "C", "C", "C", "C", "C", "C", "H", "H", "H", "H", "H", "H", "H", "H", "H", "H", "H", "H", "H", "H", "H", "H"], "positions": [[2.516, 2.103, 3.038], [2.516, 5.511, 3.014], [2.516, 7.133, 3.038], [2.516, 0.481, 3.013], [5.032, 2.103, 3.038], [5.031, 5.511, 3.014], [5.031, 7.133, 3.038], [5.032, 0.481, 3.013], [7.547, 2.103, 3.038], [7.547, 5.511, 3.014], [7.547, 7.133, 3.038], [7.547, 0.481, 3.013], [0.001, 2.103, 3.038], [0.0, 5.511, 3.014], [0.0, 7.133, 3.038], [0.001, 0.481, 3.013], [3.774, 5.146, 3.818], [3.774, 7.481, 3.853], [3.774, 0.115, 3.818], [3.774, 2.451, 3.853], [6.289, 5.146, 3.818], [6.289, 7.481, 3.853], [6.289, 0.115, 3.818], [6.289, 2.451, 3.853], [8.804, 5.146, 3.818], [8.804, 7.481, 3.853], [8.805, 0.115, 3.818], [8.804, 2.451, 3.853], [1.258, 5.146, 3.818], [1.258, 7.481, 3.852], [1.258, 0.115, 3.818], [1.258, 2.451, 3.853], [3.774, 3.819, 4.641], [3.774, 6.286, 4.83], [3.774, 8.85, 4.641], [3.774, 1.255, 4.829], [6.289, 3.819, 4.642], [6.289, 6.286, 4.83], [6.289, 8.85, 4.641], [6.289, 1.255, 4.83], [8.804, 3.819, 4.641], [8.804, 6.286, 4.83], [8.804, 8.85, 4.641], [8.804, 1.255, 4.829], [1.258, 3.819, 4.641], [1.258, 6.286, 4.829], [1.258, 8.85, 4.641], [1.258, 1.255, 4.83], [5.031, 6.288, 5.682], [5.031, 8.852, 5.565], [5.031, 1.257, 5.682], [5.031, 3.821, 5.566], [7.547, 6.288, 5.682], [7.547, 8.852, 5.565], [7.547, 1.257, 5.682], [7.547, 3.821, 5.566], [0.0, 6.288, 5.682], [0.001, 8.852, 5.565], [0.001, 1.257, 5.682], [0.001, 3.821, 5.566], [2.516, 6.288, 5.682], [2.516, 8.852, 5.565], [2.516, 1.257, 5.682], [2.516, 3.821, 5.566], [5.031, 5.045, 6.602], [5.031, 7.595, 6.439], [5.031, 0.014, 6.601], [5.031, 2.564, 6.439], [7.547, 5.045, 6.602], [7.547, 7.595, 6.439], [7.547, 0.014, 6.601], [7.547, 2.564, 6.439], [0.001, 5.045, 6.602], [0.001, 7.595, 6.439], [0.001, 0.014, 6.601], [0.001, 2.564, 6.439], [2.516, 5.045, 6.602], [2.516, 7.595, 6.439], [2.516, 0.014, 6.601], [2.516, 2.564, 6.439], [6.289, 7.597, 7.276], [6.289, 0.014, 7.544], [6.289, 2.566, 7.276], [6.289, 5.044, 7.545], [8.804, 7.597, 7.276], [8.804, 0.014, 7.544], [8.804, 2.566, 7.276], [8.804, 5.044, 7.545], [1.258, 7.597, 7.276], [1.258, 0.014, 7.544], [1.258, 2.566, 7.276], [1.258, 5.044, 7.545], [3.774, 7.597, 7.276], [3.774, 0.014, 7.544], [3.774, 2.566, 7.276], [3.773, 5.044, 7.545], [6.289, 6.407, 8.33], [6.289, 8.739, 8.355], [6.289, 1.377, 8.33], [6.289, 3.708, 8.355], [8.804, 6.407, 8.33], [8.804, 8.739, 8.355], [8.804, 1.376, 8.33], [8.804, 3.708, 8.355], [1.258, 6.407, 8.33], [1.258, 8.739, 8.355], [1.258, 1.376, 8.33], [1.258, 3.708, 8.355], [3.774, 6.407, 8.33], [3.774, 8.739, 8.355], [3.774, 1.376, 8.33], [3.774, 3.708, 8.355], [7.547, 8.255, 9.029], [7.547, 1.848, 9.013], [7.547, 3.224, 9.029], [7.547, 6.879, 9.013], [0.001, 8.255, 9.029], [0.001, 1.848, 9.013], [0.001, 3.224, 9.029], [0.001, 6.879, 9.013], [2.516, 8.255, 9.029], [2.516, 1.848, 9.013], [2.516, 3.224, 9.029], [2.516, 6.879, 9.013], [5.031, 8.255, 9.029], [5.031, 1.848, 9.014], [5.031, 3.224, 9.029], [5.031, 6.88, 9.013], [2.516, 2.549, 2.038], [2.516, 5.096, 2.001], [2.516, 7.579, 2.038], [2.516, 0.067, 2.0], [5.032, 2.549, 2.038], [5.031, 5.096, 2.001], [5.031, 7.579, 2.038], [5.032, 0.066, 2.0], [7.547, 2.549, 2.038], [7.546, 5.096, 2.001], [7.546, 7.578, 2.038], [7.547, 0.067, 2.0], [0.001, 2.549, 2.038], [0.0, 5.096, 2.001], [0.0, 7.579, 2.038], [0.001, 0.066, 2.0]], "held_atoms": [0, 1, 2, 3, 4, 5, 6, 7, 8, 9, 10, 11, 12, 13, 14, 15, 16, 17, 18, 19, 20, 21, 22, 23, 24, 25, 26, 27, 28, 29, 30, 31, 32, 33, 34, 35, 36, 37, 38, 39, 40, 41, 42, 43, 44, 45, 46, 47, 128, 129, 130, 131, 132, 133, 134, 135, 136, 137, 138, 139, 140, 141, 142, 143], "kicked_atoms": [112], "direction_of_the_kick": [0, 0, 1], "moves_of_over_0.2_Å_by_the_end_of_the_trial_at_13.01_eV": {"C 112": [0.01, -2.08, 3.75], "C 115": [0.0, -0.8, 0.01]}}, "run_times": ["r²SCAN relaxation in VASP (144 atoms): 533 s on 32 vCPUs (AMD EPYC).", "single point in VASP (r²SCAN), 6 runs (143 to 144 atoms): 101 to 3,998 s each on 32 vCPUs (AMD EPYC, Intel Xeon).", "single points of a free atom or molecule in VASP, in several spin states (r²SCAN) (1 atoms): 94 s on 16 vCPUs (AMD EPYC).", "a leg of a r²SCAN trajectory in VASP, 10 runs (144 atoms): 1,019 to 8,340 s each on 32 vCPUs (AMD EPYC, Intel Xeon).", "single points in VASP (r²SCAN, r²SCAN+rVV10, PBEsol, RPBE), 2 runs (143 to 144 atoms): 288 to 1,043 s each on 32 vCPUs (AMD EPYC).", "single points of a free atom or molecule in VASP, in several spin states (r²SCAN, r²SCAN+rVV10, PBEsol, RPBE) (1 atoms): 43 s on 16 vCPUs (AMD EPYC).", "r²SCAN single point in VASP, with Bader's charges by critic2 (144 atoms): 129 s on 32 vCPUs (AMD EPYC).", "single points in VASP (r²SCAN, HSE06), 2 runs (143 to 144 atoms): 1,896 to 9,400 s each on 32 vCPUs (AMD EPYC, Intel Xeon).", "single points of a free atom or molecule in VASP, in several spin states (r²SCAN, HSE06) (1 atoms): 45 s on 16 vCPUs (AMD EPYC)."]}